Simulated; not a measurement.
{"material": "Sn on AlGaSb₂(001)", "family": "semiconductors under one contact", "design": {"semiconductor": "AlGaSb2", "face": "(001)", "contact": "Sn"}, "name": "Sn on AlGaSb₂(001)", "semiconductor": "AlGaSb2", "semiconductor_face": "(001)", "contact": "Sn", "contact_structure": "white tin", "contact_space_group": "I4_1/amd", "spin": "none, so any magnetic order is left out", "terminating_element": null, "segregated_element": null, "method": "Periodic cells of alternating semiconductor and contact, each with two interfaces and its own orientation of the contact, which takes the strain. The learned potential PET-MAD chose each cell's endings and arrangement. Our DFT code then relaxed all but the semiconductor's middle in r²SCAN (PAW, 480 eV). A barrier joins r²SCAN's Fermi level to the bulk's HSE06 band edges through the electrostatic potential in that middle, with spin–orbit coupling in the valence edge. It and the interface energy are means of the cell's two interfaces. The interface energy is against the bulk semiconductor and the strained contact, whose strain energy is the learned potential's, at the chemical potentials given, which are in the middle of any range that is left free, and against the pure element for any added atoms. That with no reservoir has each cell at the potentials that favour it least, of those that the two crystals allow with the difference between the two mixed elements held as given. A relaxation has settled once its forces are under 0.12 eV/Å and the next step promises under 0.03 eV, or once they are under 0.35 eV/Å and two steps have gained under 0.03 eV.", "check_against_measurements": {"summary": "The calculated electron barriers were compared with 84 published values, for cleanly laid metals and a few silicides on 16 semiconductors, and their difference between two semiconductors under one contact was 0.42 eV off (root mean square), or 0.38 eV without two partly finished cases. Diamond, SiC, GaN and ZnO were then set aside, as their barriers had been 0.6 to 1.2 eV off in separate checks of changing the contact, and on the other eleven it was 0.30 eV off, against 0.58 eV for predicting none, with barriers that were 0.16 eV too low on average, and nearly 0.4 eV on ZnS, ZnTe and CdTe. The difference between two contacts on one III–V crystal was worse than predicting none, and so was that between two nitrides or other such compounds on Si or Ge. On Ge, counting a later comparison, six of the seven contacts that were calculated under 0.35 eV measure 0.49 to 0.60. The ordered alloys, InAs, GaSb, AlSb, AlP, BP, BAs, BeTe, CdSe, the polar faces of CdS, compound contacts on any of these but Si and Ge, hole barriers, interface energies and the effect of changing the face are unchecked.", "properties": {"electron barrier": {"bar": "missed, with an error in a change of 0.42 eV, against a bar of 0.40 and 1.50 for predicting no change, once two partly finished cases are counted", "least_change_taken_as_resolved": "0.45 eV"}}, "failed": {"a barrier's change between two contacts on one III–V crystal": "an error in a change of 0.22 eV, against a bar of 0.40 and 0.17 for predicting no change", "a barrier's change between two nitrides or other such compounds on Si or Ge": "an error in a change of 0.36 eV, against a bar of 0.40 and 0.26 for predicting no change"}}, "notes": ["with one cell, the barrier is that of the arrangement found, and another search could give a different one", "every interface is clean and at 0 K; the search lets the outer 3 to 4 Å of each crystal mix, which for a reactive metal can take up most or all of the contact, as that may be only 11 Å thick", "the search is short and can miss the lowest arrangement, and the barriers have no image lowering or band bending", "the k-mesh is shifted to leave out the zone's centre, so states at a band's very edge aren't sampled; a negative barrier means that the Fermi level lies in the band, and its size is rough", "VASP supplied the band edges' small steps from the k-mesh to the true extrema, and the spin–orbit shift", "the two mixed elements' chemical potentials differ as the energies of formation of AlSb and GaSb do, or as nearly as the contact allows", "AlGaSb₂ is an ordered crystal, which stands for the alloy with equal parts", "a parent compound's calculated gap is 0.2 to 0.4 eV too narrow, so this crystal's is probably narrower than the real alloy's"], "caution": "Some of these results are doubtful; see the notes after them.", "electron_barrier_eV": 0.06, "hole_barrier_eV": 0.79, "hse06_band_gap_eV": 0.85, "interface_energy_J_per_m2": 0.18, "interface_energy_with_no_reservoir_J_per_m2": 0.27, "values_are": "means over the cells", "cells_without_a_result": 0, "barrier_standard_error_eV": 0.14, "barrier_standard_error_is": "from the 0.14 eV by which such a contact's cells usually scatter", "chemical_potentials_against_the_elements_eV": {"Al": -0.3, "Ga": -0.23, "Sb": -0.23, "Sn": 0.0}, "cells": [{"contact_face": "(100)", "contact_strains_percent": [4.8, -3.3], "area_angstrom2": 38.0, "formula": "Al8Ga8Sb18Sn16", "electron_barrier_eV": 0.06, "hole_barrier_eV": 0.79, "interface_energy_J_per_m2": 0.18, "k_mesh": [4, 4, 1], "largest_force_eV_per_angstrom": 0.097, "relaxation_settled": true, "thickest_mixed_layer_angstrom": 0.0, "contact_atoms": 16, "contact_atoms_over_3.6_angstrom_from_the_semiconductors": 12, "structure_from_the_learned_potential": {"lattice_angstrom": [[4.358, 4.358, 0.0], [-4.358, 4.358, 0.0], [-2.187, 2.173, 39.887]], "species": ["Sn", "Sn", "Sn", "Sn", "Sn", "Sn", "Sb", "Sb", "Al", "Al", "Sb", "Sb", "Ga", "Ga", "Sb", "Sb", "Al", "Al", "Sb", "Sb", "Ga", "Ga", "Sb", "Sb", "Al", "Al", "Sb", "Sb", "Ga", "Ga", "Sb", "Sb", "Al", "Al", "Sb", "Sb", "Ga", "Ga", "Sb", "Sb", "Sn", "Sn", "Sn", "Sn", "Sn", "Sn", "Sn", "Sn", "Sn", "Sn"], "cartesian_positions_angstrom": [[-2.126, 2.177, -17.242], [-2.197, 6.552, -17.246], [0.006, 4.42, -16.833], [0.028, 8.671, -16.829], [0.011, 0.728, -14.024], [0.008, 3.648, -14.025], [-2.17, 4.366, -12.307], [2.187, 4.367, -12.306], [2.092, 6.546, -10.76], [-2.09, 6.547, -10.759], [0.001, 2.179, -9.306], [0.002, 6.541, -9.149], [-0.001, 0.044, -7.682], [-0.0, 4.317, -7.684], [2.179, 4.358, -6.152], [-2.179, 4.358, -6.152], [2.179, 2.179, -4.608], [2.179, 6.537, -4.608], [0.0, 6.537, -3.064], [0.0, 2.179, -3.064], [0.0, 0.0, -1.532], [0.0, 4.358, -1.532], [2.179, 4.358, 0.0], [-2.179, 4.358, 0.0], [2.179, 2.179, 1.544], [2.179, 6.537, 1.544], [0.0, 6.537, 3.088], [0.0, 2.179, 3.088], [0.0, 0.0, 4.62], [0.0, 4.358, 4.62], [2.179, 4.358, 6.152], [-2.179, 4.358, 6.152], [2.227, 2.179, 7.681], [2.131, 6.538, 7.68], [0.0, 2.173, 9.147], [0.001, 6.53, 9.314], [0.003, 0.089, 10.76], [-0.0, 4.256, 10.762], [2.181, 4.347, 12.304], [-2.177, 4.349, 12.309], [-1.45, 6.528, 14.018], [1.467, 6.524, 14.025], [-2.103, 2.17, 16.821], [2.148, 2.186, 16.826], [-4.332, 4.322, 17.237], [0.018, 4.391, 17.24], [-1.078, 7.636, 19.942], [1.116, 5.468, 19.941], [-1.058, 3.263, 19.934], [1.128, 1.095, 19.936]]}, "structure_relaxed_in_r2scan": {"lattice_angstrom": [[4.358, 4.358, 0.0], [-4.358, 4.358, 0.0], [-2.176, 2.171, 39.595]], "species": ["Sn", "Sn", "Sn", "Sn", "Sn", "Sn", "Sb", "Sb", "Al", "Al", "Sb", "Sb", "Ga", "Ga", "Sb", "Sb", "Al", "Al", "Sb", "Sb", "Ga", "Ga", "Sb", "Sb", "Al", "Al", "Sb", "Sb", "Ga", "Ga", "Sb", "Sb", "Al", "Al", "Sb", "Sb", "Ga", "Ga", "Sb", "Sb", "Sn", "Sn", "Sn", "Sn", "Sn", "Sn", "Sn", "Sn", "Sn", "Sn"], "cartesian_positions_angstrom": [[-2.138, 2.161, -17.105], [-2.185, 6.576, -17.105], [-0.007, 4.424, -16.837], [0.044, 8.672, -16.838], [0.021, 0.729, -14.031], [-0.001, 3.642, -14.032], [-2.17, 4.363, -12.303], [2.188, 4.363, -12.325], [2.103, 6.536, -10.766], [-2.093, 6.547, -10.766], [0.004, 2.182, -9.289], [0.004, 6.54, -9.152], [0.001, 0.036, -7.688], [-0.0, 4.326, -7.688], [2.179, 4.358, -6.152], [-2.179, 4.358, -6.152], [2.179, 2.179, -4.608], [2.179, 6.537, -4.608], [0.0, 6.537, -3.064], [0.0, 2.179, -3.064], [0.0, 0.0, -1.532], [0.0, 4.358, -1.532], [2.179, 4.358, 0.0], [-2.179, 4.358, 0.0], [2.179, 2.179, 1.544], [2.179, 6.537, 1.544], [0.0, 6.537, 3.088], [0.0, 2.179, 3.088], [0.0, 0.0, 4.62], [0.0, 4.358, 4.62], [2.179, 4.358, 6.152], [-2.179, 4.358, 6.152], [2.22, 2.179, 7.701], [2.138, 6.536, 7.701], [0.0, 2.175, 9.166], [0.0, 6.533, 9.324], [0.005, 0.087, 10.781], [-0.003, 4.261, 10.782], [2.181, 4.351, 12.318], [-2.178, 4.351, 12.336], [-1.455, 6.54, 14.048], [1.466, 6.52, 14.051], [-2.11, 2.159, 16.866], [2.148, 2.205, 16.868], [-4.314, 4.337, 17.149], [-0.008, 4.381, 17.151], [-1.07, 7.651, 19.806], [1.102, 5.45, 19.805], [-1.049, 3.275, 19.846], [1.106, 1.082, 19.844]]}}], "notes_on_the_results": {"notes": ["in cell 1 the two interfaces together are rich in the semiconductor's anions, as the search could choose among a face's endings and add atoms; a real contact with fewer to draw on could have another barrier", "at electron barriers under 0.15 eV the Fermi level is inside r²SCAN's own conduction band, whose electrons may hold the barrier up", "the search could add or remove atoms at the chemical potentials given, as if from a reservoir, and the interface energy includes what that gained; had the two crystals been their only source, with pure elements left over or the alloy's proportions shifted, the same cells would give 0.27 J/m², or less if those elements reacted in turn", "along (001) this ordered alloy is a stack of pure planes, and the search tried only three of each face's four endings, so which parent compound's layer meets the contact, and a surplus of up to a plane, may come from that limit or from only a slight preference"]}, "run_times": ["structure search with the learned potential PET-MAD (50 atoms): 215 s on 16 vCPUs (Intel Xeon).", "r²SCAN relaxation in our DFT code (50 atoms): 40 s on 16 vCPUs (Intel Xeon).", "r²SCAN single point in our DFT code (50 atoms): 131 s on 16 vCPUs (Intel Xeon)."]}